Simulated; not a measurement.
{"formula": "CuAl3P2Se2", "space_group": "P-4m2", "property": "doping limits", "method": {"name": "r²SCAN supercells of the charged native defects, at one k-point, corrected for their size, and set against HSE06's band edges", "program": "VASP 6.6.1, with our DFT code for the band edges and the permittivity, and pydefect 0.10.1 for the correction", "known_error": "Where two crystals' limits differed by 0.75 eV or more, the one with the lower value had reached the higher measured carrier density in 26 of 26 p-type pairs, mostly against three oxides, and 36 of 47 n-type ones, and in wide gaps the limits can be too hopeful by 0.7 eV or more."}, "notes": ["The limits are from vacancies of Cu, Al, P and Se; interstitial Cu, Al, P and Se; the antisites Se on P, Se on Cu, Se on Al, P on Cu, P on Al, Cu on Se, Cu on P, Al on Se, Al on Cu, P on Se, Cu on Al and Al on P. Net charges are in brackets, with any spin. With its electrons paired, each is taken at its usual charges, or, if it has none, at growing charges of both signs, up to one that is too great for it, and beyond 4 only as far as its ions' full charges lead. Unpaired electrons are tried where one of those states has a level for them. A listed state needn't be the defect's stable one anywhere in the gap, and at a high charge may include carriers that the host traps beside it. The supercell has 64 atoms, and its images lie 11.0 Å apart. There, at one mean-value k-point, away from Γ, VASP relaxed 113 defect structures with PBEsol, and then, with r²SCAN, each defect's best at each charge that it held. A relaxation stops, often at its first step in the second functional, once it is predicted to gain under 4 meV more in the first or 8 meV in the second, and that gain is counted. One that runs out of steps may have up to 50 meV left. The size correction (after Kumagai and Oba) uses a static permittivity of 9.1 to 9.2 by axis.", "A limit is the Fermi level at which the first of these native defects costs nothing, and says nothing of whether a dopant dissolves or is shallow.", "The remaining notes are on the crystal's structure and ground state.", "r²SCAN puts Cu's and Ag's filled d levels too high, so such a compound's gap is typically 0.6 to 1.1 eV too narrow, and can close."], "structure": {"cell": {"a": 3.891, "c": 11.126}, "sites": [["Cu", "1a", 0, 0, 0], ["Al", "1d", 0, 0, 0.5], ["Al", "2f", 0.5, 0.5, 0.2558], ["P", "2g", 0, 0.5, 0.3773], ["Se", "2g", 0, 0.5, 0.8731]], "relaxed_in": "r²SCAN", "starting_structure": "a calculated one, made by putting other elements into a structure from the Materials Project or the Crystallography Open Database and relaxing it with the learned potential PET-OMat"}, "values": {"host_band_gap_eV": 1.91, "p_type_limit_above_valence_band_eV": 0.25, "n_type_limit_below_conduction_band_eV": 0.79, "growth_for_these_limits": "the best for each doping"}, "ground_state": {"method": "r²SCAN", "program": "our DFT code", "energy_above_hull_meV_per_atom": 6, "magnetic_order": "none"}, "notes_on_the_results": {"notes": ["Aligned by the mean electrostatic potential, HSE06's valence-band top lies 0.67 eV below r²SCAN's, and its conduction-band bottom 0.03 eV above r²SCAN's, whose gap is 1.20 eV with the supercell's settings. The chemical potentials are bounded by the crystal's competing phases, calculated in our DFT code with r²SCAN at 0 K. Any lower form of its own formula is ignored. These energies put the crystal 6 meV per atom above its competing phases of other formulas, which is within the functional's error, so it is taken as level with them, which narrows the chemical potentials' range or fixes them.", "p-type limit: 0.25 eV, counted from the valence-band top into the gap. With the Fermi level there, Al on Cu (2+) costs nothing. By HSE06's edges that is too near the edge to tell whether p-type doping is hindered. This is with chemical potentials, counted from the elements at 0 K, of −0.08 eV for Cu, −1.28 eV for Al, −0.22 eV for P and −0.83 eV for Se, in equilibrium with solid AlP from the Materials Project, solid CuAlSe₂ from the Materials Project, solid Cu₂P from Alexandria and solid CuP₂ from the Materials Project. The limit depends on how stable solid Cu₂P really is, for which only a predicted structure was used.", "In that growth, with the Fermi level at the valence-band top, the formation energies, in the order in which the donors would pin it, are −0.49 eV for Al on Cu (2+), −0.21 eV for Se on P (+), 0.67 eV for interstitial Cu (+), 2.16 eV for interstitial Al (3+), 2.85 eV for interstitial P (3+), 2.21 eV for the Se vacancy (2+), 2.26 eV for P on Cu (2+), 2.32 eV for P on Al (2+), 2.33 eV for interstitial Al (2+, spin 1/2), 2.49 eV for interstitial P (2+, spin 1/2), 4.17 eV for Al on Se (3+), 3.17 eV for Cu on P (2+), 2.17 eV for P on Al (+, spin 1/2), 2.29 eV for Cu on Se (+), 2.56 eV for P on Cu (+, spin 1/2), 2.60 eV for interstitial P (+), 2.64 eV for Se on Cu (+), 2.65 eV for Se on Al (+), 3.16 eV for the Se vacancy (+, spin 1/2), 3.44 eV for the P vacancy (+), 3.46 eV for Al on Se (+) and 3.84 eV for Cu on P (+, spin 1/2). Where a defect costs more at a greater charge, by these energies it never takes that charge with the Fermi level in the gap. Al on Cu (2+) has 4 Se at 2.40 Å, where Cu had 4 Se at 2.40 Å.", "n-type limit: 0.79 eV, counted from the conduction-band bottom into the gap. With the Fermi level there, the Cu vacancy (−) costs nothing. This is with chemical potentials, counted from the elements at 0 K, of 0.00 eV for Cu, −1.12 eV for Al, −0.37 eV for P and −0.95 eV for Se, in equilibrium with elemental Cu, solid AlP from the Materials Project, solid CuAlSe₂ from the Materials Project and solid Cu₂P from Alexandria.", "In that growth, with the Fermi level at the conduction-band bottom, the formation energies, in the order in which the acceptors would pin it, are −0.79 eV for the Cu vacancy (−), −1.00 eV for Cu on Al (2−), −0.34 eV for P on Se (−), 0.48 eV for the Al vacancy (3−), 1.57 eV for the Se vacancy (2−), 1.60 eV for the Al vacancy (2−, spin 1/2), 3.63 eV for the P vacancy (3−), 5.08 eV for Cu on P (4−), 4.02 eV for Cu on P (3−, spin 1/2), 4.65 eV for interstitial P (3−), 1.65 eV for the Se vacancy (−, spin 1/2), 3.43 eV for Cu on P (2−), 3.50 eV for interstitial Se (2−), 3.51 eV for the P vacancy (2−, spin 1/2), 4.08 eV for Al on P (2−), 4.25 eV for interstitial P (2−, spin 1/2), 2.58 eV for Cu on Se (−), 2.62 eV for interstitial P (−), 3.30 eV for interstitial Se (−, spin 1/2), 3.46 eV for Cu on P (−, spin 1/2), 3.67 eV for the P vacancy (−), 3.74 eV for Al on Se (−) and 4.44 eV for Al on P (−, spin 1/2). Where a defect costs more at a greater charge, by these energies it never takes that charge with the Fermi level in the gap. Around the Cu vacancy (−), its 4 nearest Se (at first 2.40 Å away) move about 0.1 Å inwards.", "The P vacancy (3+), the P vacancy (2+), Se on Cu (3+), Se on Cu (2+), Se on Al (3+), Se on Al (2+), P on Cu (4+), P on Cu (3+), Cu on Se (3+), Cu on Se (2+), Cu on P (4+), Cu on P (3+), Al on Se (5+), Al on Se (2+) and Al on Se (4+) are left out, since each doesn't hold that charge here, and takes electrons from the valence band or from distant atoms. Cu on Se (3−), Cu on Se (2−), Al on Se (3−) and Al on Se (2−) are left out, since each doesn't hold that charge here, and gives electrons to the conduction band or to distant atoms. Whether a defect holds a charge was tested only in PBEsol or r²SCAN, so a state that is left out might be held with the Fermi level between r²SCAN's band edge and HSE06's. The p-type limit lies beyond r²SCAN's own band edge, so such a state could pin the Fermi level sooner. A hole or an electron in a wide orbital that is made of a band's own states is taken to move with that band's edge from r²SCAN to HSE06. The formation energies above include that change, which is 1.35 eV for P on Al (2+), 0.67 eV for P on Al (+, spin 1/2) and 0.67 eV for the Al vacancy (2−, spin 1/2)."]}, "run_times": {"this_property": ["Our DFT code, r²SCAN single point (8 atoms, 50 k-points): 7 s on 4 vCPUs (AMD EPYC).", "Our DFT code, HSE06 single point with band energies (8 atoms, 147 k-points, bands at 3 k-points): 71 s on 16 vCPUs (AMD EPYC).", "Our DFT code, r²SCAN single point with band energies (8 atoms, 128 k-points, bands at 4 k-points): 8 s on 4 vCPUs (AMD EPYC).", "Our DFT code, r²SCAN DFPT Γ-point phonons, permittivity and Born charges with their ground state (8 atoms, 128 k-points, further k-points of its own for the field's response): 35 s on 16 vCPUs (AMD EPYC).", "pydefect, finite-size charge corrections, 158 runs: 2 to 4 s each on 4 vCPUs, summing to 6.2 min.", "Its runs, timed or not, include those on the perfect crystal, and any on an element, but not those behind its hull of competing phases."]}}